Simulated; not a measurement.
{"formula": "MgMnTeO6", "space_group": "P-31c", "property": "orbital make-up of the electronic states", "method": {"name": "r²SCAN+U (U = 1.7 eV on Mn), with Löwdin's projections of the states", "program": "our DFT code", "known_error": "In our tests on eleven compounds of Cr to Ni, VASP's U, which acts on other orbitals than our DFT code's, gave the d states 1 to 9 points more of the valence edge, in one made the lowest empty state another band's, and moved the d states' centre up by up to 0.4 eV and the anion's p down by up to 0.6 in the five where those were compared, while another choice of orbitals often changes a share by 10 to 60% of itself."}, "notes": ["Our DFT code projects the states on free atoms' orbitals, made orthogonal by Löwdin's method, and our own script averages over energy, so counts and shares are approximate.", "A shell's centre is the mean energy of the middle 80% of its filled states, over all its element's atoms, and its marks are the means around their 10% and 90% points. Its count includes its share of the bonds, so a formally empty shell has one too.", "What a shell has below the lowest energy that is counted, as in the 2s bands of N, O and F, is left out, so its count can be short.", "Energies are from the valence-band top, and states are counted down to −12 eV, or −17 for Te 5s. A shell may have gaps between its marks, so its centre is a mean and needn't be a level. Weight in a distant band can pull a mark far out, and the centre too.", "The U lowers the filled states of the shell that it acts on and raises the empty ones, so these figures depend on its size.", "The shares of the highest filled and the lowest empty state are means over any states that are degenerate with them. Those within 0.3 eV can differ, since a flatter band nearby can outweigh that state.", "The rest of the states lies in shells that aren't named, such as most elements' outer s, or in no orbital, as between the atoms. Most metals' empty p shells aren't projected on, so their neighbours' counts and shares take in part of that weight.", "These states are calculated without spin–orbit coupling, which would split Te 5p.", "The remaining notes are on the crystal's structure and ground state.", "In our tests on oxides, the gap in r²SCAN with a U missed measured ones by 0.5 eV on average, and was about as often too wide as too narrow.", "r²SCAN+U can choose the wrong magnetic order, or give one to a crystal that really has none."], "structure": {"cell": {"a": 4.971, "c": 9.061}, "sites": [["Mg", "2b", 0, 0, 0], ["Mn", "2c", "1/3", "2/3", 0.25], ["Te", "2d", "2/3", "1/3", 0.25], ["O", "12i", 0.0038, 0.3579, 0.1351]], "relaxed_in": "r²SCAN+U (U = 1.7 eV on Mn)", "starting_structure": "a calculated one from the Alexandria database"}, "values": {"filled_shells": {"Mn 3d": {"electrons_per_atom": 4.8, "centre_eV": -3.77, "lower_mark_eV": -6.0, "upper_mark_eV": -1.2}, "Te 5s": {"electrons_per_atom": 0.7, "centre_eV": -9.35, "lower_mark_eV": -9.6, "upper_mark_eV": -7.5}, "Te 5p": {"electrons_per_atom": 1.2, "centre_eV": -5.44, "lower_mark_eV": -6.2, "upper_mark_eV": -3.1}, "O 2p": {"electrons_per_atom": 5.0, "centre_eV": -2.63, "lower_mark_eV": -5.7, "upper_mark_eV": -0.6}}, "shares_within_0.3_eV_of_the_valence_band_top_percent": {"O 2p": 92, "Mn 3d": 6, "the rest": 1}, "shares_within_0.3_eV_of_the_conduction_band_bottom_percent": {"Mn 3d": 53, "O 2p": 38, "Te 5p": 2, "Te 5s": 1, "the rest": 7}, "shares_of_the_highest_filled_state_percent": {"O 2p": 88, "Mn 3d": 11, "the rest": 1}, "shares_of_the_lowest_empty_state_percent": {"Mn 3d": 57, "O 2p": 30, "Te 5p": 3, "Te 5s": 1, "the rest": 8}}, "ground_state": {"method": "r²SCAN+U", "program": "our DFT code", "energy_above_hull_meV_per_atom": 0, "magnetic_order": "antiferromagnetic"}, "run_times": {"this_property": ["Our DFT code, r²SCAN+U single point with density of states (36 atoms, 45 k-points, 462-point k-mesh for the density of states, spin-polarised): 97 s on 16 vCPUs (AMD EPYC)."]}}